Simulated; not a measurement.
{"formula": "LiYSe2", "space_group": "R-3m", "property": "refractive index and optical absorption", "method": {"name": "r²SCAN by independent particles, moved to HSE06's gap, without excitons, local fields, phonons or spin–orbit coupling", "program": "dft", "known_error": "In our tests on 54 crystals with direct gaps over 1.2 eV, it missed the refractive index measured below the gap by 3% on average, while Abbe numbers were about a quarter too high, and absorption near the edge was often only half the measured."}, "notes": ["The onsets share the error of HSE06's gap. In our tests on 150 semiconductors to which it gave 1 to 4 eV, HSE06 missed the measured gap by 0.3 eV on average, and was up to about 1 eV too narrow in ionic ones.", "Coordinates of k are in the reciprocal axes of the conventional cell.", "The remaining notes are on the crystal's structure and ground state.", "The gap in r²SCAN is typically 20 to 30% too narrow, by our tests."], "caution": "Some of these results are doubtful; see the notes after them.", "structure": {"cell": {"a": 4.063, "c": 19.479}, "sites": [["Li", "3a", 0, 0, 0], ["Y", "3b", 0, 0, 0.5], ["Se", "6c", 0, 0, 0.2506]], "relaxed_in": "r²SCAN", "starting_structure": "a calculated one from the Materials Project"}, "values": {"refractive_index_at_long_wavelengths": 2.44, "electronic_permittivity": 5.94, "refractive_index_at_589_nm": 2.59, "refractive_index_at_589_nm_by_polarisation": {"across c": 2.64, "along c": 2.51}, "birefringence_at_long_wavelengths": 0.094, "birefringence_at_589_nm": 0.126, "abbe_number": null, "onset_of_direct_absorption_at_1_per_μm_eV": 3.66, "onset_above_band_gap_eV": 1.26, "onset_of_direct_absorption_at_10_per_μm_eV": 3.67, "direct_absorption_at_589_nm_per_μm": 0, "efficiency_of_an_ideal_solar_cell_0.5_μm_thick_by_direct_absorption_percent": 0.4}, "ground_state": {"method": "r²SCAN", "program": "dft", "energy_above_hull_meV_per_atom": 0, "magnetic_order": "none"}, "notes_on_the_results": {"notes": ["Every transition is moved up by 0.51 eV, which makes the least direct gap 3.66 eV, as in HSE06. The band gap in HSE06 is 2.40 eV, and without phonons nothing is absorbed between the two.", "The transition across r²SCAN's least direct gap, at the zone-boundary point k = (0, 0.5, 1), is allowed: its Kane energy 2|p|²/m is 2.23 eV, as a mean over polarisations (1.1 across c and 4.5 along c). Another strong transition lies only 0.12 eV higher, and isn't counted.", "Up to 11 eV, the mean ε₂, smoothed, has peaks of 12 at 4.1 eV and 11 at 6.3 eV.", "The mean index rises by 0.1369 from 656 to 486 nm, for an Abbe number of 11.7, which doesn't count, since with phonons the crystal would absorb some of that light across its indirect gap.", "Sunlight (AM1.5G) offers 7.5 mA/cm² above the band gap of 2.40 eV, of which a film 500 nm thick on a mirror, with no reflection at its front, absorbs 0.2 by direct transitions. With only the radiative loss of a perfect absorber with that gap, a film's efficiency would be 0.4%. With so indirect a gap a real film also absorbs with a phonon's help, as silicon does, and could be far more efficient.", "Spin–orbit coupling, which is left out, narrows the least direct gap by 0.09 eV, and may move the onsets by as much.", "The remaining notes are on the crystal's structure and ground state.", "Learned potentials relaxed some other structures of this formula and put them higher, and DFT didn't calculate them, so one may still be lower."]}, "run_times": {"this_property": ["HSE06 single point with band energies, 2 runs (4 atoms, 108 k-points): 7 s (bands at 1 k-point) and 9 s (bands at 3 k-points) on 16 vCPUs (AMD EPYC).", "r²SCAN single point with independent-particle optics, 2 runs (4 atoms, 196 k-points): 5 s (1 k-point for the optics, 14 empty bands) and 50 s (23 empty bands) on 4 vCPUs (AMD EPYC).", "Together these used 7.9 vCPU-minutes."]}}